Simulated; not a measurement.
{"formula": "Ga7AlAs8", "space_group": "F-43m", "property": "barrier to an ion's migration", "of": {"ion": "Al", "charge": 3, "mechanism": "vacancy", "path": "the easiest"}, "method": {"name": "HSE06 in a supercell, on paths from nudged elastic bands in the learned potential PET-MAD", "program": "The DFT code, with UPET 0.3.1 and ASE 3.30 for the paths", "known_error": "In our tests on 21 barriers of charged defects in insulators, nearly all of them vacancies, HSE06 missed the measured one by 0.16 eV on average and was too low in 17, where r²SCAN missed by 0.13 eV; none of those had a charge of over 2, for which supercells err more; the highest of those barriers is about 2.7 eV."}, "notes": ["The barrier is the least energy, above the lowest form of one isolated vacancy, at which the hops that were found join into an endless path. The energy to make the vacancy, its binding to other defects, and zero-point motion are left out.", "The potential's own values and the size corrections come from structures that the learned potential PET-MAD relaxed and DFT didn't. The potential was trained on r²SCAN, and has no notion of charge.", "Each energy has its own size correction, for the strain between the defect and its periodic copies, which the potential finds in a cell of 256 atoms. By a sum over point charges, the charge's interaction with its copies makes the barrier too high by about 2.8 eV divided by the static permittivity, which wasn't calculated.", "HSE06 samples the supercell's whole zone with one special k-point.", "The search follows a limited number of forms and hops, and can miss a lower path.", "Fixed settings of the search for hops, unless a run says otherwise: BFGS relaxes the defect's forms to 0.015 eV/Å or for 150 steps, whichever comes first. A band starts with 5 to 9 images between its ends, and has springs of 1 eV/Å² and the improved tangent. FIRE moves it to 0.3 eV/Å or for 25 steps, and then, with its top image climbing and looser limits for the others, to 0.04 eV/Å or for 80 steps. A band that passes a resting place is split there. A top image that hasn't settled is then moved on its own, by BFGS. A hop is given up if its ends relax to other places, if over 0.12 eV/Å is left on its top image, or if an atom jumps over 2.2 Å between images. In a larger cell BFGS relaxes each form and saddle to 0.01 eV/Å or for 110 steps, with a saddle kept from moving along its band. Any band still running 120 minutes into the search is stopped, and so is any relaxation at 180 minutes.", "Fixed settings of DFT's correction of a hop: it takes up to 10 quasi-Newton steps, which start from the potential's force constants and move no atom over 0.2 Å. They end once the next is predicted to change the energy by under 0.02 eV, or 0.06 after the last that is allowed, and that change is added. A saddle whose first forces reach 0.15 eV/Å (rms) is also tested by a step off it, if any step is left. HSE06 takes its own such steps after the semilocal functional's, from that one's geometry and force constants wherever it has settled the cell."], "caution": "Some of these results are doubtful; see the notes after them.", "structure": {"cell": {"a": 11.337}, "sites": [["Ga", "4a", 0, 0, 0], ["Ga", "24g", 0.0002, 0.25, 0.25], ["Al", "4b", 0.5, 0.5, 0.5], ["As", "16e", 0.3751, 0.3751, 0.3751], ["As", "16e", 0.875, 0.875, 0.875]], "relaxed_in": "r²SCAN", "starting_structure": "an ordered model of a disordered alloy, made by putting other elements into a structure from the Materials Project or the Crystallography Open Database and relaxing it with the learned potential PET-OMat"}, "values": {"barrier_by_its_own_sites_alone_eV": 5.05, "path_crosses_the_crystal": "in all three directions", "hops_calculated_in_DFT": [{"between": "two Al sites", "length_Å": 8.02, "direction": "along ⟨110⟩", "saddle_above_the_lowest_form_eV": 5.05}], "neighbours_of_the_moving_ion": {"at_the_limiting_saddle": "3 As at 2.37 to 2.44 Å and 3 Ga at 2.77 to 2.80 Å", "nearest_other_atom_there": "As at 3.48 Å", "nearest_As_there_had_they_not_moved": "2.26 to 2.45 Å", "nearest_As_when_it_is_on_its_lattice_site": "4 at 2.45 Å"}, "size_correction_in_the_barrier_eV": 0.08, "by_the_learned_potential_alone": {"barrier_by_its_own_sites_alone_eV": 4.71, "energies_along_the_limiting_hop_without_size_correction_eV": [0.0, 1.5, 2.87, 4.02, 4.61, 4.14, 4.62, 3.82, 2.8, 1.36, 0.0], "limiting_hop_bows_by_Å": 2.7}}, "ground_state": {"method": "r²SCAN", "program": "dft", "energy_above_hull_meV_per_atom": 1, "magnetic_order": "none"}, "notes_on_the_results": {"notes": ["Only hops between Al's own sites were tried, and the limiting one is 8.02 Å long, while Ga has like sites 4.01 Å from them. A path by way of those is probably lower, so this needn't be Al's real barrier. In three zinc-blende alloys, an ion's barrier by such long hops was 1.7 to 2.3 times that by short ones, at a composition where it had most of the sites.", "The supercell has 64 atoms and repeats every 11.3 Å, with the crystal's lattice held. The vacancy is made by removing Al³⁺, against a uniform background charge, so no polaron goes with it. A real vacancy may take a lower charge than that. The lattice is r²SCAN's, and HSE06's own could give another barrier. The potential has no notion of charge, so its own energies may be those of another charge.", "The search tries no hop longer than 8.8 Å, and the 5.05 eV hop is nearly that long, so it may have missed a lower path. As the potential relaxes it, the path of the 5.05 eV hop bows 2.7 Å, so there may be other ways between its ends, which weren't followed.", "In the potential, and before any correction for the cell's size, the limiting hop has a resting place on the way, 0.48 eV below the saddle.", "For comparison, r²SCAN by the DFT code puts the limiting saddle 5.02 eV above the same form of the vacancy, with the same correction for the cell's size, where HSE06 has 5.05.", "On the vacancy and the saddle as r²SCAN had relaxed them, HSE06 found forces of 0.05 and 0.04 eV/Å (rms), so small that the gain from relaxing was only estimated.", "The potential's own barrier is rough, as any over 3 eV is, since a potential learns few cells that are so squeezed.", "In the supercell the potential has 4.62 eV for the saddle that limits its own easiest path, and on the same structures, with no atom moved, a second potential, PET-OMat, has 4.01 eV.", "The remaining notes are on the crystal's structure and ground state.", "At its size, the gap in r²SCAN is typically 20 to 40% too narrow, by our tests, and can be under half the real one."]}, "run_times": {"this_property": ["HSE06 single point, 3 runs: from 12 s (16 atoms, 16 k-points) to 84 s (63 atoms, 1 k-point, charged cell) on 16 vCPUs (AMD EPYC), summing to 2.7 min.", "r²SCAN single point, 7 runs: from 7 s (16 atoms, 16 k-points) to 39 s (63 atoms, 1 k-point, charged cell) on 4 vCPUs (AMD EPYC), summing to 3.6 min.", "The learned potential PET-MAD, relaxations and nudged elastic bands for a vacancy's hops (63 atoms, at least 1 path, minima and saddles relaxed again with 255 atoms): 14 min on 16 vCPUs (AMD EPYC).", "The learned potential PET-MAD, finite-difference Hessian to precondition DFT's steps, 2 runs (63 atoms): 43 s each on 4 vCPUs (Intel Xeon).", "Together these used 4.7 vCPU-hours."]}}